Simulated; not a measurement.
{"series": "Ions by the loss of Cl from AlCl₃₋ₙBrₙ, in the gas", "what_changes": "the number of Cl ligands that Br replaces, n", "about": "These values are gathered from the members' own records, and the series may have further members that aren't given here. A pair of members is compared in the methods that have both. The methods disagree on it if two put it in opposite orders, each by more than any stated margin, and it's otherwise too close to tell if one is within that margin. Signs are counted likewise. A percentage is null where the mean size is within the margin. Agreement between methods doesn't show that they're right.", "quantities": [{"quantity": "the threshold at 0 K of dissociative attachment, with the electron on what is lost, in eV", "methods_and_checks": ["A threshold is the least energy that an electron has to bring for the parts at rest, with no barrier or resonance calculated, and a negative one means that the step gives out energy. Single points in PySCF, in a triple-zeta basis with diffuse functions (quadruple zeta for CCSD(T)), on ωB97X-D3(BJ) structures, with a shared spin–orbit shift and, unless the value is vertical, zero-point energy. A member may never have been made. Each ion has the lowest form that any start reached. Other isomers weren't searched for, and may lie lower. Thresholds of attachment aren't checked against measurements."], "members": [{"member": "e⁻ + AlCl3 → AlCl2 + Cl⁻", "ωB97M-V": 1.42, "PBE0-D3(BJ)": 1.29, "r²SCAN-D4": 1.29, "B2GP-PLYP-D3(BJ)": 1.37, "CCSD(T)": 1.44}, {"member": "e⁻ + AlCl2Br → AlClBr + Cl⁻", "ωB97M-V": 1.39, "PBE0-D3(BJ)": 1.26, "r²SCAN-D4": 1.26, "B2GP-PLYP-D3(BJ)": 1.34, "CCSD(T)": 1.41}, {"member": "e⁻ + AlClBr2 → AlBr2 + Cl⁻", "ωB97M-V": 1.35, "PBE0-D3(BJ)": 1.22, "r²SCAN-D4": 1.22, "B2GP-PLYP-D3(BJ)": 1.31, "CCSD(T)": 1.38}], "agreement": {"margin": 0.05, "all methods": {"on_each_member's_sign": {"agree": 3, "disagree": 0}, "on_each_pair's_order": {"agree": 1, "disagree": 0, "too_close_to_tell": 2}}, "PBE0-D3(BJ) against ωB97M-V": {"on_each_member's_sign": {"agree": 3, "disagree": 0}, "on_each_pair's_order": {"agree": 1, "disagree": 0, "too_close_to_tell": 2}, "mean_difference": -0.13, "mean_absolute_difference_as_percent_of_the_mean_size": 9.4, "mean_absolute_difference_in_changes_between_members_as_percent_of_their_mean_size": null}, "r²SCAN-D4 against ωB97M-V": {"on_each_member's_sign": {"agree": 3, "disagree": 0}, "on_each_pair's_order": {"agree": 1, "disagree": 0, "too_close_to_tell": 2}, "mean_difference": -0.13, "mean_absolute_difference_as_percent_of_the_mean_size": 9.4, "mean_absolute_difference_in_changes_between_members_as_percent_of_their_mean_size": null}, "B2GP-PLYP-D3(BJ) against ωB97M-V": {"on_each_member's_sign": {"agree": 3, "disagree": 0}, "on_each_pair's_order": {"agree": 1, "disagree": 0, "too_close_to_tell": 2}, "mean_difference": -0.0467, "mean_absolute_difference_as_percent_of_the_mean_size": 3.4, "mean_absolute_difference_in_changes_between_members_as_percent_of_their_mean_size": null}, "CCSD(T) against ωB97M-V": {"on_each_member's_sign": {"agree": 3, "disagree": 0}, "on_each_pair's_order": {"agree": 1, "disagree": 0, "too_close_to_tell": 2}, "mean_difference": 0.0233, "mean_absolute_difference_as_percent_of_the_mean_size": 1.7, "mean_absolute_difference_in_changes_between_members_as_percent_of_their_mean_size": null}}}, {"quantity": "the threshold at 0 K of dissociative ionisation, in eV", "methods_and_checks": ["A threshold is the least energy that an electron has to bring for the parts at rest, with no barrier or resonance calculated, and a negative one means that the step gives out energy. Single points in PySCF, in a triple-zeta basis with diffuse functions (quadruple zeta for CCSD(T)), on ωB97X-D3(BJ) structures, with a shared spin–orbit shift and, unless the value is vertical, zero-point energy. A member may never have been made. Each ion has the lowest form that any start reached. Other isomers weren't searched for, and may lie lower. The check that follows covers only the members that are marked as within it. On 16 measured thresholds of dissociative ionisation (of halomethanes, three hydrides and three carbonyls), ωB97M-V is off by a mean of 0.25 eV (2.1%), which passes the limit of 3% that was set beforehand, as do its trends."], "members": [{"member": "e⁻ + AlCl3 → AlCl2⁺ + Cl + 2 e⁻", "ωB97M-V": 12.74, "PBE0-D3(BJ)": 12.75, "r²SCAN-D4": 12.82, "B2GP-PLYP-D3(BJ)": 12.69, "CCSD(T)": 12.79}, {"member": "e⁻ + AlCl2Br → AlClBr⁺ + Cl + 2 e⁻", "ωB97M-V": 12.58, "PBE0-D3(BJ)": 12.57, "r²SCAN-D4": 12.64, "B2GP-PLYP-D3(BJ)": 12.51, "CCSD(T)": 12.61}, {"member": "e⁻ + AlClBr2 → AlBr2⁺ + Cl + 2 e⁻", "ωB97M-V": 12.43, "PBE0-D3(BJ)": 12.4, "r²SCAN-D4": 12.47, "B2GP-PLYP-D3(BJ)": 12.34, "CCSD(T)": 12.45}], "agreement": {"margin": 0.05, "all methods": {"on_each_member's_sign": {"agree": 3, "disagree": 0}, "on_each_pair's_order": {"agree": 3, "disagree": 0}}, "PBE0-D3(BJ) against ωB97M-V": {"on_each_member's_sign": {"agree": 3, "disagree": 0}, "on_each_pair's_order": {"agree": 3, "disagree": 0}, "mean_difference": -0.01, "mean_absolute_difference_as_percent_of_the_mean_size": 0.1, "mean_absolute_difference_in_changes_between_members_as_percent_of_their_mean_size": 12.9}, "r²SCAN-D4 against ωB97M-V": {"on_each_member's_sign": {"agree": 3, "disagree": 0}, "on_each_pair's_order": {"agree": 3, "disagree": 0}, "mean_difference": 0.06, "mean_absolute_difference_as_percent_of_the_mean_size": 0.5, "mean_absolute_difference_in_changes_between_members_as_percent_of_their_mean_size": 12.9}, "B2GP-PLYP-D3(BJ) against ωB97M-V": {"on_each_member's_sign": {"agree": 3, "disagree": 0}, "on_each_pair's_order": {"agree": 3, "disagree": 0}, "mean_difference": -0.07, "mean_absolute_difference_as_percent_of_the_mean_size": 0.6, "mean_absolute_difference_in_changes_between_members_as_percent_of_their_mean_size": 12.9}, "CCSD(T) against ωB97M-V": {"on_each_member's_sign": {"agree": 3, "disagree": 0}, "on_each_pair's_order": {"agree": 3, "disagree": 0}, "mean_difference": 0.0333, "mean_absolute_difference_as_percent_of_the_mean_size": 0.3, "mean_absolute_difference_in_changes_between_members_as_percent_of_their_mean_size": 9.7}}}, {"quantity": "the threshold at 0 K of dissociative attachment, with the electron on what remains, in eV", "methods_and_checks": ["A threshold is the least energy that an electron has to bring for the parts at rest, with no barrier or resonance calculated, and a negative one means that the step gives out energy. Single points in PySCF, in a triple-zeta basis with diffuse functions (quadruple zeta for CCSD(T)), on ωB97X-D3(BJ) structures, with a shared spin–orbit shift and, unless the value is vertical, zero-point energy. A member may never have been made. Each ion has the lowest form that any start reached. Other isomers weren't searched for, and may lie lower. Thresholds of attachment aren't checked against measurements."], "members": [{"member": "e⁻ + AlCl3 → AlCl2⁻ + Cl", "ωB97M-V": 2.58, "PBE0-D3(BJ)": 2.58, "r²SCAN-D4": 2.77, "B2GP-PLYP-D3(BJ)": 2.63, "CCSD(T)": 2.62}, {"member": "e⁻ + AlCl2Br → AlClBr⁻ + Cl", "ωB97M-V": 2.46, "PBE0-D3(BJ)": 2.47, "r²SCAN-D4": 2.66, "B2GP-PLYP-D3(BJ)": 2.52, "CCSD(T)": 2.5}, {"member": "e⁻ + AlClBr2 → AlBr2⁻ + Cl", "ωB97M-V": 2.36, "PBE0-D3(BJ)": 2.37, "r²SCAN-D4": 2.55, "B2GP-PLYP-D3(BJ)": 2.41, "CCSD(T)": 2.4}], "agreement": {"margin": 0.05, "all methods": {"on_each_member's_sign": {"agree": 3, "disagree": 0}, "on_each_pair's_order": {"agree": 3, "disagree": 0}}, "PBE0-D3(BJ) against ωB97M-V": {"on_each_member's_sign": {"agree": 3, "disagree": 0}, "on_each_pair's_order": {"agree": 3, "disagree": 0}, "mean_difference": 0.00667, "mean_absolute_difference_as_percent_of_the_mean_size": 0.3, "mean_absolute_difference_in_changes_between_members_as_percent_of_their_mean_size": 4.5}, "r²SCAN-D4 against ωB97M-V": {"on_each_member's_sign": {"agree": 3, "disagree": 0}, "on_each_pair's_order": {"agree": 3, "disagree": 0}, "mean_difference": 0.193, "mean_absolute_difference_as_percent_of_the_mean_size": 7.8, "mean_absolute_difference_in_changes_between_members_as_percent_of_their_mean_size": 4.5}, "B2GP-PLYP-D3(BJ) against ωB97M-V": {"on_each_member's_sign": {"agree": 3, "disagree": 0}, "on_each_pair's_order": {"agree": 3, "disagree": 0}, "mean_difference": 0.0533, "mean_absolute_difference_as_percent_of_the_mean_size": 2.2, "mean_absolute_difference_in_changes_between_members_as_percent_of_their_mean_size": 4.5}, "CCSD(T) against ωB97M-V": {"on_each_member's_sign": {"agree": 3, "disagree": 0}, "on_each_pair's_order": {"agree": 3, "disagree": 0}, "mean_difference": 0.04, "mean_absolute_difference_as_percent_of_the_mean_size": 1.6, "mean_absolute_difference_in_changes_between_members_as_percent_of_their_mean_size": 0.0}}}]}